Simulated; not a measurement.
{"formula": "GdZnGa", "space_group": "P6_3/mmc", "property": "surface energy and work function", "of": {"face": "(1 0 -1 0)", "termination": "ZnGa, with 2 Gd at 1.27 Å beneath it as cut"}, "method": {"name": "r²SCAN on a slab", "program": "dft", "known_error": "In our r²SCAN tests on four faces of Fe and Ni, work functions were 0.25 to 1.0 eV too low, and Fe's mean surface energy matched measurement; other magnets' are untested."}, "notes": ["The slab was started in the crystal's magnetic order, and no other was tried at the face.", "The surface stress is rough: in our test on one face of a metal, it went from 0.8 to 1.9 N/m with the mesh and the thickness.", "The moments are sizes, for each element's outermost atoms, however deep those lie. Each is within a sphere whose radius is about 0.4 of its atom's shortest bond, so a change in that bond at the face changes the value by that alone.", "The cut breaks 12.4 Gd–Ga (3.13 Å), 12.4 Gd–Zn (3.13 Å) and 12.4 Zn–Ga (2.54 Å) bonds per nm², for the two new faces together.", "The slab is bare and stoichiometric. A learned potential (PET-OMat, with Tb for Gd) chose its cut and starting positions, from which r²SCAN relaxed it, with its middle held. A reconstruction may have been missed, and no other thickness was tried.", "The remaining notes are on the crystal's structure and ground state.", "A real form can lie above another if it is made at high pressure or temperature. DFT can also misrank two forms, as r²SCAN puts rutile above anatase, and hcp Co above bcc.", "r²SCAN can choose the wrong magnetic order in a metal."], "caution": "Some of these results are doubtful; see the notes after them.", "structure": {"cell": {"a": 4.406, "c": 7.296}, "sites": [["Gd", "2a", 0, 0, 0], ["Zn", "2c", "1/3", "2/3", 0.25], ["Ga", "2d", "1/3", "2/3", 0.75]], "relaxed_in": "r²SCAN", "starting_structure": "a calculated one from the Materials Project", "slab": {"atoms": 18, "thickness_A": 11.4, "surface_cell": {"a": 4.41, "b": 7.3, "gamma": 90.0}}}, "values": {"surface_energy_J_per_m2": 1.6, "work_function_eV": 4.7, "tensile_surface_stress_averaged_over_directions_N_per_m": 1.8, "outer_atoms_move_out_from_slab_middle_A": {"Zn": 0.07, "Ga": -0.01}, "moment_within_spheres_of_topmost_atoms_μB": {"Gd": 7.28}, "their_moment_within_spheres_in_the_crystal_μB": {"Gd": 7.2}}, "ground_state": {"method": "r²SCAN", "program": "dft", "energy_above_hull_meV_per_atom": 19, "magnetic_order": "ferromagnetic"}, "notes_on_the_results": {"notes": ["Relaxed in a learned potential, the crystal itself gains a little by distorting, which may have lowered this surface energy by up to 0.07 J/m².", "Another cut of this face gives 1.63 J/m².", "The remaining notes are on the crystal's structure and ground state.", "The crystal lies 19 meV per atom above another structure of this formula, one built by analogy with a form of ErZnGa, in space group P6_3mc."]}, "run_times": {"this_property": ["The learned potential PET-OMat, first guess at the structure, which DFT may not use (6 atoms): 8 s on 4 vCPUs (AMD EPYC).", "The learned potential PET-OMat, screening and relaxations of candidate slabs, 3 runs (at most 96 atoms): from 26 s (1 face) to 3.0 min (13 faces) on 16 vCPUs (Intel Xeon), summing to 4.1 min.", "r²SCAN relaxation in a fixed cell (24 atoms, 36 k-points, spin-polarised, cell with vacuum, 4 steps): 67 s on 16 vCPUs (AMD EPYC).", "r²SCAN relaxation in a fixed cell (12 atoms, 81 k-points, spin-polarised, cell with vacuum, 5 steps): 2.7 min on 4 vCPUs (Intel Xeon Platinum 8375C).", "r²SCAN single point (24 atoms, 78 k-points, spin-polarised, cell with vacuum): 6 s on one H100 GPU.", "r²SCAN single point (6 atoms, 1,950 k-points, spin-polarised): 66 s on 16 vCPUs (AMD EPYC).", "r²SCAN single point, 2 runs (spin-polarised): 25 s (6 atoms, 1,521 k-points) and 72 s (12 atoms, 169 k-points, cell with vacuum) on 4 vCPUs (Intel Xeon 6975P-C).", "r²SCAN relaxation in a fixed cell, 2 runs (18 atoms, 45 k-points, spin-polarised, cell with vacuum): 28 s (4 steps) and 45 s (5 steps) on 16 vCPUs (AMD EPYC).", "r²SCAN single point, 2 runs (18 atoms, 104 k-points, spin-polarised, cell with vacuum): 56 to 69 s each on 16 vCPUs (AMD EPYC).", "r²SCAN single point (6 atoms, 1,768 k-points, spin-polarised): 2.3 min on 4 vCPUs (AMD EPYC).", "Together these used 3.0 vCPU-hours and 6 s of an H100.", "These runs were for 4 cuts of its faces together."]}}